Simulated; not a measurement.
{"formula": "CuBO2", "space_group": "I-42d", "property": "point defect", "of": {"defect": "interstitial H"}, "method": {"name": "HSE06 supercell at one k-point, with the atoms held where r²SCAN left them after a search in PBEsol, and corrected for its size", "program": "VASP 6.6.1, with our DFT code for the band gap and the permittivities, and pydefect 0.10.1 for the correction", "known_error": "Hydrogen's levels were 0.09 eV from measured ones on average in eight semiconductors."}, "notes": ["Charges from +1 to −1 were calculated, in a supercell of 104 atoms whose images lie 9.7 Å apart. There, at one mean-value k-point, away from Γ, VASP relaxed eleven defect structures with PBEsol, and then, with r²SCAN, the best at each charge that the defect held. A relaxation stops, often at its first step in the second functional, once it is predicted to gain under 4 meV more in the first or 8 meV in the second, and that gain is counted. One that runs out of steps may have up to 50 meV left. The size correction (after Kumagai and Oba) uses a static permittivity of 9.9 to 11.2 by axis.", "Only its likeliest places were calculated, so a lower one may have been missed. Only the nearest neighbours are listed, so longer bonds may be left out.", "The remaining notes are on the crystal's structure and ground state.", "r²SCAN binds monovalent Cu in oxides too weakly against divalent Cu and the metal, by about 0.1 eV for each Cu atom in our test against measurement. So it makes Cu₂O unstable against CuO and Cu, though the real one is stable.", "r²SCAN puts Cu's and Ag's filled d levels too high, so such a compound's gap is typically 0.8 to 1.5 eV too narrow, and can close."], "caution": "Some of these results are doubtful; see the notes after them.", "values": {"host_band_gap_eV": 2.9, "stable_charges": [1, 0, -1], "transition_levels": [{"charges": "+1/0", "above_valence_band_eV": 1.66, "below_conduction_band_eV": 1.24}, {"charges": "0/-1", "above_valence_band_eV": 1.96, "below_conduction_band_eV": 0.94}]}, "structure": {"cell": {"a": 4.326, "c": 6.856}, "sites": [["Cu", "4a", 0, 0, 0], ["B", "4b", 0, 0, 0.5], ["O", "8d", 0.3694, 0.25, 0.125]], "relaxed_in": "r²SCAN", "starting_structure": "a guess, made by putting other elements into a known structure and scaling its cell"}, "ground_state": {"method": "r²SCAN", "program": "our DFT code", "energy_above_hull_meV_per_atom": 232, "magnetic_order": "none"}, "notes_on_the_results": {"notes": ["VASP then ran HSE06 on three of the defect's structures and on the perfect cell, with the atoms held. Those are the states that were stable in r²SCAN or might become so, and the hybrid hasn't tested any other charge. The valence-band top is the perfect cell's highest level, moved by r²SCAN's step from its k-point to the true top, and the gap of 2.9 eV is HSE06's by our DFT code.", "As the Fermi level rises through the gap, the defect's charge goes from +1 to 0, then −1. (+1/0) lies 1.66 eV above the valence-band top and 1.24 eV below the conduction-band bottom. (0/−1) lies 1.96 eV above the valence-band top and 0.94 eV below the conduction-band bottom.", "Counting from the valence-band top, the study from r²SCAN's energies, in the same gap, has (+1/0) at 1.46 eV; (0/−1) at 2.19 eV.", "At a charge of +1, it has 1 O at 1.04 Å. At a charge of 0, with one unpaired electron and 58% of the atoms' spin on two Cu, it has 2 Cu at 1.51 Å. At a charge of −1, it has 2 Cu at 1.54 Å.", "HSE06 often makes so wide a gap too narrow, by a few tenths of an eV or, in the widest, by over 2 eV, so levels may lie further from one edge or both than is given, and one just inside the true gap may be missed."]}, "run_times": {"this_property": ["Our DFT code, r²SCAN single point (8 atoms, 128 k-points): 5 s on 4 vCPUs (AMD EPYC).", "Our DFT code, HSE06 single point with band energies (8 atoms, 245 k-points, bands at 1 k-point): 13 min on 16 vCPUs (AMD EPYC).", "Our DFT code, r²SCAN single point with band energies (8 atoms, 7×7×7 k-mesh, bands at 4 k-points): 8 s on 4 vCPUs (AMD EPYC).", "Our DFT code, r²SCAN DFPT Γ-point phonons, permittivity and Born charges with their ground state (8 atoms, 7×7×7 k-mesh, further k-points of its own for the field's response): 22 s on 16 vCPUs (AMD EPYC).", "pydefect, finite-size charge corrections, 13 runs: 2 to 3 s each on 4 vCPUs, summing to 28 s.", "Its runs, timed or not, include those on the perfect crystal, and the semilocal search for the defect's structures."]}}